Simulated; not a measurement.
{"formula": "InGa7As8", "space_group": "F-43m", "property": "relaxed structure and formation energy", "method": {"name": "r²SCAN", "program": "dft", "known_error": "On compounds other than oxides and halides in our tests, it missed measured formation enthalpies by 0.06 eV per atom and volumes by 1.6% on average. Its competing phases and elements may have used one too. Put on one zero, their energies agreed within 0.13 meV per atom in nine of ten, but about one magnetic run in fifty ended in another state."}, "notes": ["A learned potential took the relaxation's first steps, and DFT finished it. No distortion of lower symmetry was looked for, except any that an order of spins or orbitals brings, so the crystal may be unstable against one.", "The hull is built from a list of measured and predicted phases of these elements, in the same method. Most of those were relaxed by a learned potential and then loosely by DFT, which in a few left the potential's cell as it was.", "A label such as Ga1 counts that element's sites, in the structure's order.", "Our list of phases has no other structure of this formula, so none was compared."], "caution": "Some of these results are doubtful; see the notes after them.", "values": {"formation_energy_eV_per_atom": -0.431, "energy_above_hull_meV_per_atom": 14, "cohesive_energy_eV_per_atom": 3.26, "band_gap_eV": 0.68, "density_g_per_cm3": 5.32, "volume_Å3_per_atom": 23.44, "magnetic_order": "none", "dimensions_of_bonding": 3, "is_polar": false, "nearest_neighbours_Å": {"Ga–As": 2.45, "In–As": 2.57}, "neighbours": {"In": "4 As at 2.57 Å [InAs₄ tetrahedron]", "Ga1": "4 As at 2.48 Å [GaAs₄ tetrahedron]", "Ga2": "4 As (2 at 2.45 and 2 at 2.48 Å) [GaAs₄ tetrahedron]", "As1": "3 Ga at 2.45 Å and 1 In at 2.57 Å", "As2": "4 Ga at 2.48 Å"}, "lowest_mixture_of_other_formulas": [{"formula": "GaAs", "space_group": "F-43m", "share_of_atoms": 0.875, "formation_energy_eV_per_atom": -0.454, "structure_is_from": "the Materials Project"}, {"formula": "InAs", "space_group": "F-43m", "share_of_atoms": 0.125, "formation_energy_eV_per_atom": -0.39, "structure_is_from": "the Materials Project"}], "energy_above_that_mixture_meV_per_atom": 14}, "structure": {"cell": {"a": 11.448}, "sites": [["In", "4a", 0, 0, 0], ["Ga", "4b", 0.5, 0.5, 0.5], ["Ga", "24g", 0.0001, 0.25, 0.25], ["As", "16e", 0.1298, 0.1298, 0.1298], ["As", "16e", 0.625, 0.625, 0.625]], "relaxed_in": "r²SCAN", "before_relaxation": {"source": "an ordered model of a disordered alloy, made by putting other elements into a structure from the Materials Project or the Crystallography Open Database and relaxing it with the learned potential PET-OMat", "space_group": "F-43m", "cell": {"a": 11.626}, "sites": [["In", "4a", 0, 0, 0], ["Ga", "4b", 0.5, 0.5, 0.5], ["Ga", "24g", 0.0002, 0.25, 0.25], ["As", "16e", 0.1296, 0.1296, 0.1296], ["As", "16e", 0.6249, 0.6249, 0.6249]]}}, "notes_on_the_results": {"notes": ["Through its 4 As, In shares corners with 12 Ga. Through its 4 As, Ga1 shares corners with 12 Ga (Ga–As–Ga 109°). Through its 4 As, Ga2 shares corners with 2 In and 10 Ga (Ga–As–Ga 109 to 111°).", "The formation energy is relative to tetragonal In, α-Ga and black As (not its usual form).", "No moments survive from a start with parallel spins.", "Whether the band gap is direct is left open, since the calculated cell is nearly 8 copies of a smaller one, whose bands it folds together.", "At its size, the gap in r²SCAN is typically 20 to 40% too narrow, by our tests, and can be under half the real one."]}, "run_times": {"relaxation_and_ground_state": ["The learned potential PET-MAD, first guess at the structure, which DFT may not use (16 atoms): 10 s on 4 vCPUs (AMD EPYC).", "r²SCAN single point, 2 runs (16 atoms): 13 s (5×5×5 k-mesh) and 17 s (3×3×3 k-mesh, spin-polarised) on 4 vCPUs (AMD EPYC).", "r²SCAN relaxation (16 atoms, 4×4×4 k-mesh, 4 steps): 26 s on 4 vCPUs (AMD EPYC).", "r²SCAN single point with band energies, 2 runs (16 atoms, 4×4×4 k-mesh): 11 s (bands at 2 k-points) and 27 s (bands at 32 k-points) on 4 vCPUs (AMD EPYC).", "Together these used 6.9 vCPU-minutes."]}}